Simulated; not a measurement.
{"formula": "Zr3Co2", "space_group": "Immm", "property": "magnetic ground state among collinear orders", "method": {"name": "r²SCAN", "program": "dft", "known_error": "On metals of V to Ni other than oxides and halides in our tests, it told rightly whether a magnet has a net moment or is an antiferromagnet in 82 of 96, made strong magnets' net moments 14% too large on average, and gave moments to 13 of 22 that have no magnetic order. Its competing phases and elements may have used any of our builds. Put on one zero, their energies agreed within 0.13 meV per atom in nine of ten, but about one magnetic run in fifty ended in another state."}, "notes": ["The moments are spins alone, and a site's is that within a sphere whose radius is about 0.4 of its atom's shortest bond.", "r²SCAN puts the magnetic metals Cr, Fe and Co too low in energy beside many of their compounds, so one that has been made can seem unstable, most of all where that element is among its competing phases.", "Plain r²SCAN's moments in the antiferromagnetic metals that we tested were about right where the measured ones are large, but 1 to 2 μB too high where those are about 2 μB or less. Plain r²SCAN also gives moments, small or large, to many metals that have no magnetic order."], "caution": "Some of these results are doubtful; see the notes after them.", "structure": {"cell": {"a": 3.89, "b": 5.474, "c": 8.229}, "sites": [["Zr", "2a", 0, 0, 0], ["Zr", "4j", 0.5, 0, 0.3015], ["Co", "4h", 0, 0.2221, 0.5]], "relaxed_in": "r²SCAN", "starting_structure": "a calculated one from the Alexandria database"}, "values": {"magnetic_order": "antiferromagnetic", "kind_of_order_is_decided_in_this_method": false, "net_moment_μB_per_formula_unit": 0.0, "site_moments_μB": {"Co": [0.2, -0.2]}, "list_of_orders": [{"order": "the ground state's order (spins opposed in all of the Co–Co pairs at 4.56 Å and none at 4.59 Å)", "energy_meV_per_magnetic_atom": -1.2}, {"order": "no moments", "energy_meV_per_magnetic_atom": 0}]}, "ground_state": {"method": "r²SCAN", "program": "dft", "energy_above_hull_meV_per_atom": 141}, "notes_on_the_results": {"notes": ["By their coarse meshes of k-points, the list's energies can be several meV off.", "The magnetic order is undecided, since the lowest states are too close to rank with confidence. The values are for one of them. Spins are parallel out to 3.89 Å, and opposed in all of the Co–Co pairs at 4.56 Å and in none at 4.59 Å. The spins form alternating (001) layers, 4.1 Å apart. DFT often gives a metal weak moments that the real one lacks, so this one's may not be real.", "This is the lowest state found from 11 collinear starts. The list's distances and energies, per Co, are from rougher runs with fewer k-points, on the structure relaxed from parallel spins. With the full k-points, and relaxed only where that promised a gain, this state lies 0.9 meV per Co below the state without moments. Relaxing this order promised next to no gain, so its structure is the one to which the parallel start relaxed."]}}